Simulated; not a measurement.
{"formula": "SrScMg2In4", "space_group": "R-3m", "property": "orbital make-up of the electronic states", "method": {"name": "r²SCAN, with Löwdin's projections of the states", "program": "our DFT code", "known_error": "In our tests on 61 crystals, our DFT code and VASP agreed within 0.05 eV on a centre and 1 point on a share nine times in ten, but another choice of orbitals often changes a share by 10 to 60% of itself, and typically moves a centre by 0.1 eV, or by 0.3 for an early metal's d and 0.7 for a metal's p."}, "notes": ["Our DFT code projects the states on free atoms' orbitals, made orthogonal by Löwdin's method, and our own script averages over energy, so counts and shares are approximate.", "A shell's centre is the mean energy of the middle 80% of its filled states, over all its element's atoms, and its marks are the means around their 10% and 90% points. Its count includes its share of the bonds, so a formally empty shell has one too.", "Energies are from the Fermi level, and states are counted down to −17 eV. A shell may have gaps between its marks, so its centre is a mean and needn't be a level. Weight in a distant band can pull a mark far out, and the centre too.", "Densities of states are of both spins, and are converged to about 5%, except beside narrow peaks and in dips. Those at the Fermi level are averaged over about 0.1 eV, so beside a steep edge they take in its tail.", "The rest of the states lies in shells that aren't named, such as most elements' outer s, or in no orbital, as between the atoms. Most metals' empty p shells aren't projected on, so their neighbours' counts and shares take in part of that weight.", "The empty d shell of Sr is projected on for the shares, and not for the counts.", "The d shells of Sr and Sc are wide enough to take in part of the neighbours' states, so their weight in the filled states and at the Fermi level can be too high.", "These states are calculated without spin–orbit coupling, which would split In 5p."], "structure": {"cell": {"a": 4.836, "c": 31.584}, "sites": [["Sr", "3a", 0, 0, 0], ["Sc", "3b", 0, 0, 0.5], ["Mg", "6c", 0, 0, 0.2335], ["In", "6c", 0, 0, 0.1268], ["In", "6c", 0, 0, 0.3999]], "relaxed_in": "r²SCAN", "starting_structure": "a calculated one from the Alexandria database"}, "values": {"filled_shells": {"Sc 3d": {"electrons_per_atom": 2.0, "centre_eV": -1.83, "lower_mark_eV": -5.2, "upper_mark_eV": -0.2}, "In 5s": {"electrons_per_atom": 1.5, "centre_eV": -5.56, "lower_mark_eV": -7.9, "upper_mark_eV": -2.0}, "In 5p": {"electrons_per_atom": 2.7, "centre_eV": -2.43, "lower_mark_eV": -6.1, "upper_mark_eV": -0.7}}, "states_at_the_fermi_level_per_eV_per_atom": 0.42, "mean_states_per_eV_per_atom_in_ranges_from_the_fermi_level": {"−1.5 to 0 eV": 0.44, "−0.3 to 0 eV": 0.38, "0 to 0.3 eV": 0.51, "0 to 1.5 eV": 0.66}, "shares_at_the_fermi_level_percent": {"In 5p": 45, "Sc 3d": 29, "Sr 4d": 13, "In 5s": 5, "the rest": 9}, "states_at_the_fermi_level_per_eV_per_atom_of_its_element": {"Sr 4d": 0.43, "Sc 3d": 0.98, "In 5s": 0.045, "In 5p": 0.38}}, "ground_state": {"method": "r²SCAN", "program": "our DFT code", "energy_above_hull_meV_per_atom": 102, "magnetic_order": "none"}, "notes_on_the_results": {"notes": ["Within 1.5 eV of the Fermi level the density of states, per eV and atom and averaged over about 0.1 eV, is highest (1.12) at the upper end of that range. Within 1.5 eV of the Fermi level it is lowest (0.27) at −0.40 eV."]}, "run_times": {"this_property": ["Our DFT code, r²SCAN single point with density of states, 2 runs (8 atoms, 9×9×9 k-mesh, 16×16×16 k-mesh for the density of states): 50 to 53 s each on 16 vCPUs (Intel Xeon).", "Of these, the runs added for the analysis of the shells (methods run: r²SCAN) used 13 vCPU-minutes.", "Of these, the runs added for the analysis of the Fermi level (methods run: r²SCAN) used 14 vCPU-minutes.", "A calculation may also rest on runs that weren't added for it."]}}